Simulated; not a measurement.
{"formula": "C15H14O5S", "space_group": "P-1", "property": "electric field gradients and quadrupole couplings", "method": {"name": "r²SCAN+rVV10", "program": "dft", "known_error": "In our tests on 74 crystals, 83 quadrupole couplings of various elements lay typically 10% from the measured ones, and within 25% four times in five, though small ones can be far off."}, "notes": ["The gradients are for atoms at rest. Vzz is the tensor's principal value of largest size. A coupling is the size of eQVzz/h, for the isotope's tabulated quadrupole moment Q (Stone, IAEA, INDC(NDS)-0833, 2021). A site's number counts its element's sites in the structure's order.", "Our tests had no ²H. Where water or a CH₃, NH₃ or NH₄ group turns, a measured coupling is an average, and can be far smaller.", "The remaining notes are on the crystal's structure and ground state.", "In a crystal of molecules, the gap in r²SCAN+rVV10 was typically 35 to 45% narrower than by G₀W₀ in our tests."], "caution": "Some of these results are doubtful; see the notes after them.", "values": {"sites": {"C1": {"Vzz_1e21_V_per_m2": 3.82, "asymmetry": 0.11}, "C2": {"Vzz_1e21_V_per_m2": 3.17, "asymmetry": 0.27}, "C3": {"Vzz_1e21_V_per_m2": 2.84, "asymmetry": 0.02}, "C4": {"Vzz_1e21_V_per_m2": 2.72, "asymmetry": 0.09}, "C5": {"Vzz_1e21_V_per_m2": 0.94, "asymmetry": 0.65}, "C6": {"Vzz_1e21_V_per_m2": 5.14, "asymmetry": 0.17}, "C7": {"Vzz_1e21_V_per_m2": -2.11, "asymmetry": 0.7}, "C8": {"Vzz_1e21_V_per_m2": 2.48, "asymmetry": 0.22}, "C9": {"Vzz_1e21_V_per_m2": 3.16, "asymmetry": 0.24}, "C10": {"Vzz_1e21_V_per_m2": 2.89, "asymmetry": 0.05}, "C11": {"Vzz_1e21_V_per_m2": 2.3, "asymmetry": 0.2}, "C12": {"Vzz_1e21_V_per_m2": 2.71, "asymmetry": 0.28}, "C13": {"Vzz_1e21_V_per_m2": -2.97, "asymmetry": 0.12}, "C14": {"Vzz_1e21_V_per_m2": 4.91, "asymmetry": 0.03}, "C15": {"Vzz_1e21_V_per_m2": 3.42, "asymmetry": 0.95}, "H1": {"Vzz_1e21_V_per_m2": 2.87, "asymmetry": 0.06, "isotope": "2H", "quadrupole_coupling_size_MHz": 0.199, "highest_NQR_line_MHz": 0.152}, "H2": {"Vzz_1e21_V_per_m2": 2.76, "asymmetry": 0.05, "isotope": "2H", "quadrupole_coupling_size_MHz": 0.19, "highest_NQR_line_MHz": 0.145}, "H3": {"Vzz_1e21_V_per_m2": 2.38, "asymmetry": 0.05, "isotope": "2H", "quadrupole_coupling_size_MHz": 0.165, "highest_NQR_line_MHz": 0.125}, "H4": {"Vzz_1e21_V_per_m2": 2.88, "asymmetry": 0.07, "isotope": "2H", "quadrupole_coupling_size_MHz": 0.199, "highest_NQR_line_MHz": 0.152}, "H5": {"Vzz_1e21_V_per_m2": 2.88, "asymmetry": 0.06, "isotope": "2H", "quadrupole_coupling_size_MHz": 0.199, "highest_NQR_line_MHz": 0.152}, "H6": {"Vzz_1e21_V_per_m2": 2.74, "asymmetry": 0.04, "isotope": "2H", "quadrupole_coupling_size_MHz": 0.19, "highest_NQR_line_MHz": 0.144}, "H7": {"Vzz_1e21_V_per_m2": 2.92, "asymmetry": 0.05, "isotope": "2H", "quadrupole_coupling_size_MHz": 0.202, "highest_NQR_line_MHz": 0.153}, "H8": {"Vzz_1e21_V_per_m2": 2.78, "asymmetry": 0.03, "isotope": "2H", "quadrupole_coupling_size_MHz": 0.192, "highest_NQR_line_MHz": 0.146}, "H9": {"Vzz_1e21_V_per_m2": 2.63, "asymmetry": 0.09, "isotope": "2H", "quadrupole_coupling_size_MHz": 0.182, "highest_NQR_line_MHz": 0.14}, "H10": {"Vzz_1e21_V_per_m2": 2.85, "asymmetry": 0.09, "isotope": "2H", "quadrupole_coupling_size_MHz": 0.197, "highest_NQR_line_MHz": 0.152}, "H11": {"Vzz_1e21_V_per_m2": 2.84, "asymmetry": 0.05, "isotope": "2H", "quadrupole_coupling_size_MHz": 0.197, "highest_NQR_line_MHz": 0.15}, "H12": {"Vzz_1e21_V_per_m2": 2.9, "asymmetry": 0.07, "isotope": "2H", "quadrupole_coupling_size_MHz": 0.2, "highest_NQR_line_MHz": 0.154}, "H13": {"Vzz_1e21_V_per_m2": 2.77, "asymmetry": 0.1, "isotope": "2H", "quadrupole_coupling_size_MHz": 0.191, "highest_NQR_line_MHz": 0.148}, "H14": {"Vzz_1e21_V_per_m2": 2.66, "asymmetry": 0.08, "isotope": "2H", "quadrupole_coupling_size_MHz": 0.184, "highest_NQR_line_MHz": 0.142}, "O1": {"Vzz_1e21_V_per_m2": -18.1, "asymmetry": 0.36, "Vzz_axis": "at 90° to its shortest bond (to C)", "isotope": "17O", "quadrupole_coupling_size_MHz": 11.2, "highest_NQR_line_MHz": 3.28}, "O2": {"Vzz_1e21_V_per_m2": 11.3, "asymmetry": 0.19, "Vzz_axis": "towards a neighbouring S", "isotope": "17O", "quadrupole_coupling_size_MHz": 6.99, "highest_NQR_line_MHz": 2.08}, "O3": {"Vzz_1e21_V_per_m2": 17.4, "asymmetry": 0.7, "Vzz_axis": "at 30° to its shortest bond (to C)", "isotope": "17O", "quadrupole_coupling_size_MHz": 10.8, "highest_NQR_line_MHz": 3.0}, "O4": {"Vzz_1e21_V_per_m2": 11.7, "asymmetry": 0.08, "Vzz_axis": "towards a neighbouring S", "isotope": "17O", "quadrupole_coupling_size_MHz": 7.24, "highest_NQR_line_MHz": 2.17}, "O5": {"Vzz_1e21_V_per_m2": -16.8, "asymmetry": 0.99, "isotope": "17O", "quadrupole_coupling_size_MHz": 10.4, "highest_NQR_line_MHz": 2.76}, "S": {"Vzz_1e21_V_per_m2": 8.46, "asymmetry": 0.2, "isotope": "33S", "quadrupole_coupling_size_MHz": 14.2, "highest_NQR_line_MHz": 7.15}}}, "structure": {"cell": {"a": 7.682, "b": 8.653, "c": 11.069, "alpha": 98.67, "beta": 103.93, "gamma": 105.7}, "sites": [["C", "2i", 0.0188, 0.2969, 0.0953], ["C", "2i", 0.0407, 0.5838, 0.7123], ["C", "2i", 0.0658, 0.3428, 0.2286], ["C", "2i", 0.1403, 0.675, 0.9784], ["C", "2i", 0.1384, 0.2209, 0.0339], ["C", "2i", 0.1733, 0.0146, 0.3798], ["C", "2i", 0.1979, 0.5569, 0.7884], ["C", "2i", 0.2552, 0.9174, 0.461], ["C", "2i", 0.2502, 0.603, 0.9214], ["C", "2i", 0.2961, 0.7804, 0.4067], ["C", "2i", 0.2934, 0.9673, 0.5934], ["C", "2i", 0.3727, 0.6909, 0.4857], ["C", "2i", 0.3724, 0.879, 0.6739], ["C", "2i", 0.3483, 0.0391, 0.8577], ["C", "2i", 0.4082, 0.739, 0.6167], ["H", "2i", 0.0027, 0.5484, 0.6091], ["H", "2i", 0.0677, 0.1679, 0.9324], ["H", "2i", 0.1448, 0.1206, 0.4317], ["H", "2i", 0.178, 0.7109, 0.0819], ["H", "2i", 0.1877, 0.3201, 0.2861], ["H", "2i", 0.1721, 0.1261, 0.0811], ["H", "2i", 0.2669, 0.7451, 0.3041], ["H", "2i", 0.2732, 0.3146, 0.0452], ["H", "2i", 0.1949, 0.0044, 0.8171], ["H", "2i", 0.2639, 0.0768, 0.6322], ["H", "2i", 0.3739, 0.5828, 0.9789], ["H", "2i", 0.404, 0.5823, 0.4474], ["H", "2i", 0.3831, 0.0424, 0.9593], ["H", "2i", 0.4171, 0.1597, 0.8428], ["O", "2i", 0.1372, 0.9846, 0.2637], ["O", "2i", 0.2331, 0.383, 0.5879], ["O", "2i", 0.4169, 0.9161, 0.802], ["O", "2i", 0.4687, 0.4231, 0.7977], ["O", "2i", 0.4866, 0.6497, 0.6961], ["S", "2i", 0.3427, 0.4824, 0.7133]], "relaxed_in": "r²SCAN+rVV10", "starting_structure": "a measured one from the Crystallography Open Database"}, "ground_state": {"method": "r²SCAN+rVV10", "program": "dft", "energy_above_hull_meV_per_atom": 246, "magnetic_order": "none"}, "notes_on_the_results": {"notes": ["By Löwdin's projections, O1's p orbital along the axis of Vzz holds 1.85 electrons, and the two across it 1.43 each on average; O3's p orbital along the axis of Vzz holds 1.25 electrons, and the two across it 1.72 each on average; O5's p orbital along the axis of Vzz holds 1.87 electrons, and the two across it 1.47 each on average. These counts move charge from anions to cations, so they compare only between sites with like neighbours, and to about 0.03 electron. In our tests such counts followed large changes of a gradient, but not always those of about 10%.", "Where the asymmetry is near 1, Vzz's sign and axis say little.", "The remaining notes are on the crystal's structure and ground state.", "The crystal's relaxation moved far from the starting structure.", "Its volume ends 7% smaller than in the measured structure from which it began. The calculation leaves out thermal and zero-point expansion."]}, "run_times": {"this_property": ["r²SCAN+rVV10 single point with electric field gradients (70 atoms, 60 k-points): 22 s on 16 vCPUs (AMD EPYC).", "r²SCAN+rVV10 single point (70 atoms, 60 k-points): 64 s on 16 vCPUs (Intel Xeon).", "Together these used 23 vCPU-minutes."]}}